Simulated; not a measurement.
{"series": "Ions by the loss of Br from GeFBrₙ, in the gas", "what_changes": "the number of Br ligands, n", "about": "These values are gathered from the members' own records, and the series may have further members that aren't given here. A pair of members is compared in the methods that have both. The methods disagree on it if two put it in opposite orders, each by more than any stated margin, and it's otherwise too close to tell if one is within that margin. Signs are counted likewise. A percentage is null where the mean size is within the margin. Agreement between methods doesn't show that they're right.", "quantities": [{"quantity": "the threshold at 0 K of dissociative attachment, with the electron on what is lost, in eV", "methods_and_checks": ["A threshold is the least energy that an electron has to bring for the parts at rest, with no barrier or resonance calculated, and a negative one means that the step gives out energy. Single points in PySCF, in a triple-zeta basis with diffuse functions (quadruple zeta for CCSD(T)), on ωB97X-D3(BJ) structures, with a shared spin–orbit shift and, unless the value is vertical, zero-point energy. A member may never have been made. Each ion has the lowest form that any start reached. Other isomers weren't searched for, and may lie lower. Thresholds of attachment aren't checked against measurements."], "members": [{"member": "e⁻ + GeFBr → GeF + Br⁻", "ωB97M-V": 0.29, "PBE0-D3(BJ)": 0.37, "r²SCAN-D4": 0.38, "B2GP-PLYP-D3(BJ)": 0.37, "CCSD(T)": 0.3}, {"member": "e⁻ + GeFBr2 → GeFBr + Br⁻", "ωB97M-V": -2.03, "PBE0-D3(BJ)": -1.81, "r²SCAN-D4": -1.76, "B2GP-PLYP-D3(BJ)": -1.91, "CCSD(T)": -2.0}, {"member": "e⁻ + GeFBr3 → GeFBr2 + Br⁻", "ωB97M-V": -0.16, "PBE0-D3(BJ)": -0.13, "r²SCAN-D4": -0.21, "B2GP-PLYP-D3(BJ)": -0.06, "CCSD(T)": -0.06}], "agreement": {"margin": 0.05, "all methods": {"on_each_member's_sign": {"agree": 3, "disagree": 0}, "on_each_pair's_order": {"agree": 3, "disagree": 0}}, "PBE0-D3(BJ) against ωB97M-V": {"on_each_member's_sign": {"agree": 3, "disagree": 0}, "on_each_pair's_order": {"agree": 3, "disagree": 0}, "mean_difference": 0.11, "mean_absolute_difference_as_percent_of_the_mean_size": 13.3, "mean_absolute_difference_in_changes_between_members_as_percent_of_their_mean_size": 8.2}, "r²SCAN-D4 against ωB97M-V": {"on_each_member's_sign": {"agree": 3, "disagree": 0}, "on_each_pair's_order": {"agree": 3, "disagree": 0}, "mean_difference": 0.103, "mean_absolute_difference_as_percent_of_the_mean_size": 16.5, "mean_absolute_difference_in_changes_between_members_as_percent_of_their_mean_size": 13.8}, "B2GP-PLYP-D3(BJ) against ωB97M-V": {"on_each_member's_sign": {"agree": 3, "disagree": 0}, "on_each_pair's_order": {"agree": 3, "disagree": 0}, "mean_difference": 0.1, "mean_absolute_difference_as_percent_of_the_mean_size": 12.1, "mean_absolute_difference_in_changes_between_members_as_percent_of_their_mean_size": 1.7}, "CCSD(T) against ωB97M-V": {"on_each_member's_sign": {"agree": 3, "disagree": 0}, "on_each_pair's_order": {"agree": 3, "disagree": 0}, "mean_difference": 0.0467, "mean_absolute_difference_as_percent_of_the_mean_size": 5.6, "mean_absolute_difference_in_changes_between_members_as_percent_of_their_mean_size": 3.9}}}, {"quantity": "the threshold at 0 K of dissociative ionisation, in eV", "methods_and_checks": ["A threshold is the least energy that an electron has to bring for the parts at rest, with no barrier or resonance calculated, and a negative one means that the step gives out energy. Single points in PySCF, in a triple-zeta basis with diffuse functions (quadruple zeta for CCSD(T)), on ωB97X-D3(BJ) structures, with a shared spin–orbit shift and, unless the value is vertical, zero-point energy. A member may never have been made. Each ion has the lowest form that any start reached. Other isomers weren't searched for, and may lie lower. The check that follows covers only the members that are marked as within it. On 16 measured thresholds of dissociative ionisation (of halomethanes, three hydrides and three carbonyls), ωB97M-V is off by a mean of 0.25 eV (2.1%), which passes the limit of 3% that was set beforehand, as do its trends."], "members": [{"member": "e⁻ + GeFBr → GeF⁺ + Br + 2 e⁻", "ωB97M-V": 10.95, "PBE0-D3(BJ)": 11.2, "r²SCAN-D4": 11.34, "B2GP-PLYP-D3(BJ)": 11.07, "CCSD(T)": 11.05}, {"member": "e⁻ + GeFBr2 → GeFBr⁺ + Br + 2 e⁻", "ωB97M-V": 11.55, "PBE0-D3(BJ)": 11.73, "r²SCAN-D4": 11.81, "B2GP-PLYP-D3(BJ)": 11.65, "CCSD(T)": 11.66}, {"member": "e⁻ + GeFBr3 → GeFBr2⁺ + Br + 2 e⁻", "ωB97M-V": 11.63, "PBE0-D3(BJ)": 11.71, "r²SCAN-D4": 11.76, "B2GP-PLYP-D3(BJ)": 11.67, "CCSD(T)": 11.69}], "agreement": {"margin": 0.05, "all methods": {"on_each_member's_sign": {"agree": 3, "disagree": 0}, "on_each_pair's_order": {"agree": 2, "disagree": 0, "too_close_to_tell": 1}}, "PBE0-D3(BJ) against ωB97M-V": {"on_each_member's_sign": {"agree": 3, "disagree": 0}, "on_each_pair's_order": {"agree": 2, "disagree": 0, "too_close_to_tell": 1}, "mean_difference": 0.17, "mean_absolute_difference_as_percent_of_the_mean_size": 1.5, "mean_absolute_difference_in_changes_between_members_as_percent_of_their_mean_size": 25.0}, "r²SCAN-D4 against ωB97M-V": {"on_each_member's_sign": {"agree": 3, "disagree": 0}, "on_each_pair's_order": {"agree": 2, "disagree": 0, "too_close_to_tell": 1}, "mean_difference": 0.26, "mean_absolute_difference_as_percent_of_the_mean_size": 2.3, "mean_absolute_difference_in_changes_between_members_as_percent_of_their_mean_size": 38.2}, "B2GP-PLYP-D3(BJ) against ωB97M-V": {"on_each_member's_sign": {"agree": 3, "disagree": 0}, "on_each_pair's_order": {"agree": 2, "disagree": 0, "too_close_to_tell": 1}, "mean_difference": 0.0867, "mean_absolute_difference_as_percent_of_the_mean_size": 0.8, "mean_absolute_difference_in_changes_between_members_as_percent_of_their_mean_size": 11.8}, "CCSD(T) against ωB97M-V": {"on_each_member's_sign": {"agree": 3, "disagree": 0}, "on_each_pair's_order": {"agree": 2, "disagree": 0, "too_close_to_tell": 1}, "mean_difference": 0.09, "mean_absolute_difference_as_percent_of_the_mean_size": 0.8, "mean_absolute_difference_in_changes_between_members_as_percent_of_their_mean_size": 7.4}}}, {"quantity": "the threshold at 0 K of dissociative attachment, with the electron on what remains, in eV", "methods_and_checks": ["A threshold is the least energy that an electron has to bring for the parts at rest, with no barrier or resonance calculated, and a negative one means that the step gives out energy. Single points in PySCF, in a triple-zeta basis with diffuse functions (quadruple zeta for CCSD(T)), on ωB97X-D3(BJ) structures, with a shared spin–orbit shift and, unless the value is vertical, zero-point energy. A member may never have been made. Each ion has the lowest form that any start reached. Other isomers weren't searched for, and may lie lower. Thresholds of attachment aren't checked against measurements."], "members": [{"member": "e⁻ + GeFBr → GeF⁻ + Br", "ωB97M-V": 2.62, "PBE0-D3(BJ)": 2.59, "r²SCAN-D4": 2.59, "B2GP-PLYP-D3(BJ)": 2.68, "CCSD(T)": 2.59}, {"member": "e⁻ + GeFBr2 → GeFBr⁻ + Br", "ωB97M-V": -0.02, "PBE0-D3(BJ)": 0.17, "r²SCAN-D4": 0.24, "B2GP-PLYP-D3(BJ)": 0.12, "CCSD(T)": 0.02}, {"member": "e⁻ + GeFBr3 → GeFBr2⁻ + Br", "ωB97M-V": -0.8, "PBE0-D3(BJ)": -0.6, "r²SCAN-D4": -0.59, "B2GP-PLYP-D3(BJ)": -0.62, "CCSD(T)": -0.64}], "agreement": {"margin": 0.05, "all methods": {"on_each_member's_sign": {"agree": 2, "disagree": 0, "too_close_to_tell": 1}, "on_each_pair's_order": {"agree": 3, "disagree": 0}}, "PBE0-D3(BJ) against ωB97M-V": {"on_each_member's_sign": {"agree": 2, "disagree": 0, "too_close_to_tell": 1}, "on_each_pair's_order": {"agree": 3, "disagree": 0}, "mean_difference": 0.12, "mean_absolute_difference_as_percent_of_the_mean_size": 12.2, "mean_absolute_difference_in_changes_between_members_as_percent_of_their_mean_size": 6.7}, "r²SCAN-D4 against ωB97M-V": {"on_each_member's_sign": {"agree": 2, "disagree": 0, "too_close_to_tell": 1}, "on_each_pair's_order": {"agree": 3, "disagree": 0}, "mean_difference": 0.147, "mean_absolute_difference_as_percent_of_the_mean_size": 14.5, "mean_absolute_difference_in_changes_between_members_as_percent_of_their_mean_size": 8.5}, "B2GP-PLYP-D3(BJ) against ωB97M-V": {"on_each_member's_sign": {"agree": 2, "disagree": 0, "too_close_to_tell": 1}, "on_each_pair's_order": {"agree": 3, "disagree": 0}, "mean_difference": 0.127, "mean_absolute_difference_as_percent_of_the_mean_size": 11.0, "mean_absolute_difference_in_changes_between_members_as_percent_of_their_mean_size": 3.5}, "CCSD(T) against ωB97M-V": {"on_each_member's_sign": {"agree": 2, "disagree": 0, "too_close_to_tell": 1}, "on_each_pair's_order": {"agree": 3, "disagree": 0}, "mean_difference": 0.0567, "mean_absolute_difference_as_percent_of_the_mean_size": 6.7, "mean_absolute_difference_in_changes_between_members_as_percent_of_their_mean_size": 5.6}}}]}